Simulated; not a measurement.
{"formula": "SrGa4O7", "space_group": "C2/c", "property": "a calculation that gave no result", "of": {"calculation": "a search for hops corrected by DFT", "settings": {"ion": "Sr", "by": "interstitial", "directions": 3}}, "method": {"name": "a search for hops corrected by DFT, for the crystal as relaxed in r²SCAN", "program": "UPET 0.3.1, and the DFT code"}, "notes": ["The remaining notes are on the crystal's structure and ground state.", "The gap in r²SCAN is typically 20 to 30% too narrow, by our tests."], "structure": {"cell": {"a": 13.488, "b": 9.215, "c": 5.713, "beta": 105.82}, "sites": [["Sr", "4e", 0, 0.1867, 0.25], ["Ga", "8f", 0.1195, 0.4396, 0.7596], ["Ga", "8f", 0.1684, 0.0881, 0.797], ["O", "4e", 0, 0.4651, 0.25], ["O", "8f", 0.1162, 0.0455, 0.0528], ["O", "8f", 0.1205, 0.2576, 0.6466], ["O", "8f", 0.1887, 0.4375, 0.0947]], "relaxed_in": "r²SCAN", "starting_structure": "a measured one from the Crystallography Open Database"}, "ground_state": {"method": "r²SCAN", "program": "dft", "energy_above_hull_meV_per_atom": 4, "magnetic_order": "none"}, "notes_on_the_results": {"notes": ["No barrier is given for interstitial Sr in all three directions, since DFT didn't settle the saddle in 10 steps from the learned potential's structure. The search ran in the learned potential PET-MAD, in a supercell of 48 atoms that repeats every 8.9 Å, with the crystal's lattice held. The interstitial is made by adding Sr²⁺, against a uniform background charge. As the potential relaxes it in this supercell, without DFT, the interstitial is at (0.27, 0.74, 0.07), with 5 O at 2.38 to 2.68 Å, 2 more O at 2.82 to 2.95 Å and 6 Ga at 2.99 to 3.37 Å. Energies are counted from the interstitial's lowest form, and the potential's values, in the same supercell, are in brackets. Those, and the lengths of the hops, come from structures that the potential relaxed and DFT didn't. The hop calculated in r²SCAN is one of 5.17 Å, with its saddle at 4.25 eV (2.32). DFT's steps broke off before they had settled the saddle at 4.25 eV, so that energy is only the last step's, and is no result. The potential's own energies, on structures that it relaxed and DFT didn't, give 2.32 eV in this supercell. Taken as they stand, DFT's give a path in all three directions at 4.25 eV. That figure comes from a run that broke down, so it is no result. The path also needs 2 other kinds of hop, with lower saddles, which only the potential calculated. The potential's own figures are also in doubt, since the top of a hop that may decide the barrier changes from 2.68 to 1.72 eV between supercells of 48 and 288 atoms. So large a fall of the potential's barrier probably isn't an effect of the cell's size. In 16 of 18 such falls that we tested, the saddle had slid off as it was relaxed again in the larger cell. In the supercell the potential has 0.69 eV for the saddle that limits its own easiest path, and on the same structures, with no atom moved, a second potential, PET-OMat, has 0.81 eV."]}, "run_times": {"this_calculation": ["The learned potential PET-MAD, relaxations and nudged elastic bands for an interstitial's hops (49 atoms, at least 8 paths, minima and saddles relaxed again with 289 atoms): 24 min on 16 vCPUs (AMD EPYC).", "The learned potential PET-MAD, finite-difference Hessian to precondition DFT's steps, 2 runs (49 atoms): 34 to 52 s each on 4 vCPUs (AMD EPYC).", "r²SCAN single point, 13 runs (49 atoms, 1 k-point, charged cell): 7 to 12 s each on 4 vCPUs (AMD EPYC), summing to 1.9 min.", "Together these used 6.6 vCPU-hours."]}}